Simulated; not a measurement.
{"title": "Electromigration: the electrons' wind on dissolved Ag as it jumps into a vacancy of Nb", "method": "Plane-wave PAW DFT, at 570 eV with a Fermi–Dirac smearing of 0.1 eV and no spin–orbit coupling, in a cell of 64 sites at the cold lattice. r²SCAN relaxed this named jump's ends, from shaken starts, and its path, by a nudged elastic band of five images, and searched its start and top for lower electronic states. Other routes through the crystal weren't searched here. On a spline through that band, and with no further relaxation, 11 images (half of them by symmetry) gave self-consistent Hamiltonians on 5×5×5 k-points, which the program projected on s, p and d orbitals on 2×2×2. The highest energy is that of a parabola through the top three. The wind is from our own script, and not from that program. It sets each Hamiltonian into the infinite crystal, solves for the scattered waves at the Fermi level (broadened by 0.06 eV) to all orders, fills them as a current would with one relaxation time for all, and sums their work on the atom and its yielding neighbours. Between images it interpolates the Hamiltonians by a cubic, and takes more points of that wherever the force peaks. PBEsol, RPBE and LAK take the same path, scaled to each one's own volume of the crystal, and start from the same spin state. This is a jump in the bulk, whereas atoms in a thin line mostly move along its boundaries and faces. LAK's energies aren't given.", "our tests": "From cells of 64 sites to ones of 108 or 125, r²SCAN's K changed by 1 to 11% for the own atoms of Al, Cu and Mo, by 9 µΩ·cm (over half of a value near zero) for Rh's, and by 40% for Ni in NiAl. From about 100 sites to twice as many, it changed by 7% for that jump and by 4% for one of Al in CuAl2. Twice as many images changed it by 2% or less for Mn in Cu and Nb in Al3Nb, by 3 and 12 µΩ·cm (17% and nearly all, of values near zero) for Ir in IrAl and Rh in RhSi, and by 6 to 48% for Co in Cu, Rh, Ir, W and Co2Si, whose electronic state seems to switch on the way. A band of 11 images changed it by at most 5% in five crooked jumps, and twice the broadening raised Mo's by 11%. On unrelaxed jumps in PBEsol, a rough second route through the program's own linear response gave the force at the top within about 15% in Cu and Al and 35% in Mo. The single relaxation time is untested, and matters most where electrons and holes nearly cancel.", "lab check": "This method missed its lab check. Against 14 firmly measured effective charges times resistivities, nearly all in noble or simple metals, the main method had the wrong sign in 1 (sodium, whose cold cell distorted), and erred by a factor of 1.7 on average, with a wrong sign counted as tenfold. Against 14 less certain ones it had the wrong sign in 4, and the factor was 3.3. In transition metals its sign was wrong in 3 of 4. Most measurements include the direct force, and laboratories differ severalfold. We found none for Ru, Mo, Rh, Ir, W or a compound.", "host": {"formula": "Nb", "structure": "bcc", "space group": "Im-3m (229)", "a, b and c in r²SCAN, Å": [3.304, 3.304, 3.304]}, "jump": {"sites": "from the Nb site to another", "length, Å": 2.86, "in units of a, b and c": [0.5, 0.5, 0.5]}, "result": {"about": "K is the current's work over the whole jump, divided by the jump's length, the charge e and the current density. It's negative where the atom is pushed along the electrons' flow, towards the anode, and K over the metal's resistivity is the wind's part of this jump's effective charge Z*. The field's direct force isn't in it. An element's measured Z* combines all the jumps that carry it through the crystal, and a solute's also has the flow of vacancies around it.", "the wind's coefficient K, in µΩ·cm, for a current along the jump": {"r²SCAN": 35, "PBEsol": 30, "RPBE": 35, "LAK": 41}, "K with the Fermi level 0.05 eV lower and higher, in r²SCAN": [40, 31], "direction": "As calculated, with the current along the jump, the wind pushes it against the electrons' flow in each method, and their range is 31% of their mean. K's real sign may be the opposite, since this method often had the wrong sign against the few, uncertain measurements in transition metals.", "the size of its mean force at 10 MA/cm², in r²SCAN, eV/µm": 0.035, "the highest energy over the start, with no current, eV": {"r²SCAN": 0.95, "PBEsol": 0.92, "RPBE": 0.81}, "rates": {"about": "The common logarithm of (kT/h) exp(−E/kT), per second, for this jump once the vacancy is there, with the highest energy as E. The prefactor is assumed, so it may be a power of ten or two off. In our tests, larger cells changed such barriers by up to 7%, or by up to about 2.5 powers of ten at 105 °C.", "105 °C": {"r²SCAN": 0.2, "PBEsol": 0.6, "RPBE": 2.1}, "400 °C": {"r²SCAN": 6.0, "PBEsol": 6.3, "RPBE": 7.1}}}, "along the path, in r²SCAN": {"the atom's progress along the jump at each image, Å": [0.03, 0.25, 0.5, 0.81, 1.12, 1.43, 1.74, 2.05, 2.36, 2.62, 2.83], "energy at each image, eV": [0.0, 0.1, 0.34, 0.64, 0.87, 0.95, 0.87, 0.64, 0.34, 0.1, 0.0], "K in each stretch between images, µΩ·cm": [-23, 15, 59, 65, 42, 42, 65, 59, 15, -23], "its nearest atoms in r²SCAN, Å": {"at the start": ["5 Nb at 2.91", "1 Nb at 2.92", "1 Nb at 2.95", "3 Nb at 3.19", "3 Nb at 3.31"], "at the top": ["6 Nb at 2.84"]}, "the whole defect's resistivity, µΩ·cm per at.%": {"by our script, with Ziman's formula, along the jump": {"at the start": 7.85, "at the middle image": 9.14}, "at the start, as a mean over directions": {"by that formula": 7.96, "by the program's own solver, in r²SCAN": 7.87}}}, "series": ["The electrons' wind on dissolved Ag in conductors for wiring", "The electrons' wind on atoms that jump 2.86 Å into a vacancy of Nb"], "structures, in r²SCAN": {"crystal": {"primitive vectors, Å": [[-1.6522, 1.6522, 1.6522], [1.6522, -1.6522, 1.6522], [1.6522, 1.6522, -1.6522]], "atoms, Å": ["Nb 0 0 0"], "supercell, in primitive vectors": [[4, 0, 0], [0, 4, 0], [0, 0, 4]]}, "the jump's two sites, Å": [[0.0, 0.0, 0.0], [1.6522, 1.6522, 1.6522]], "the atom and its nearest at the start, from its first site": ["Ag 0.016 0.015 0.017", "Nb 1.672 -1.67 -1.674", "Nb -1.674 -1.671 1.675", "Nb -1.672 1.67 -1.675", "Nb 1.669 -1.719 1.672", "Nb -1.722 1.669 1.671", "Nb 1.67 1.67 -1.724", "Nb -1.689 -1.687 -1.689", "Nb 3.199 0.085 0.089", "Nb 0.084 3.201 0.085", "Nb 0.082 0.082 3.205", "Nb -3.292 -0.007 -0.009", "Nb -0.005 -3.291 -0.006", "Nb -0.008 -0.008 -3.297", "Nb 0.034 3.254 3.256", "Nb 3.257 3.256 0.035", "Nb 3.258 0.034 3.258"], "the atom and its nearest at the top, from its first site": ["Ag 0.826 0.826 0.826", "Nb 1.645 -1.764 1.647", "Nb 0.007 3.416 0.005", "Nb 3.42 0.008 0.006", "Nb -1.768 1.644 1.646", "Nb 1.649 1.647 -1.769", "Nb 0.003 0.005 3.421", "Nb 0.023 3.198 3.199", "Nb 1.629 -1.546 -1.547", "Nb -1.549 1.626 -1.548", "Nb 3.201 0.026 3.2", "Nb -1.553 -1.551 1.63", "Nb 3.205 3.204 0.022", "Nb 3.233 3.231 3.225", "Nb -1.58 -1.578 -1.572", "Nb 1.621 4.981 1.622", "Nb 0.031 -3.328 0.03", "Nb 1.625 1.623 4.981", "Nb 0.027 0.029 -3.329", "Nb 4.984 1.623 1.625", "Nb -3.332 0.029 0.027"]}, "run_times": ["r²SCAN relaxation of the perfect crystal (1 atoms): 4 s on 8 vCPUs (AMD EPYC).", "r²SCAN relaxations and nudged elastic band in the DFT code (63 atoms): 5,574 s on 16 vCPUs (Intel Xeon 6975P-C).", "r²SCAN single points along a jump, with their models in local orbitals, in the DFT code (63 atoms): 1,423 s on 16 vCPUs (Intel Xeon).", "PBEsol stresses of the perfect crystal, for its volume, in the DFT code (1 atoms): 7 s on 8 vCPUs (AMD EPYC).", "PBEsol single points along a jump, with their models in local orbitals, in the DFT code (63 atoms): 594 s on 16 vCPUs (AMD EPYC).", "RPBE stresses of the perfect crystal, for its volume, in the DFT code (1 atoms): 7 s on 8 vCPUs (AMD EPYC).", "RPBE single points along a jump, with their models in local orbitals, in the DFT code (63 atoms): 1,706 s on 16 vCPUs (Intel Xeon).", "LAK stresses of the perfect crystal, for its volume, in the DFT code (1 atoms): 10 s on 8 vCPUs (AMD EPYC).", "LAK single points along a jump, with their models in local orbitals, in the DFT code (63 atoms): 2,494 s on 16 vCPUs (Intel Xeon).", "r²SCAN residual resistivity in the DFT code (63 atoms): 105 s on 16 vCPUs (AMD EPYC)."]}